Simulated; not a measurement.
{"formula": "AlTa3N4", "space_group": "Pm-3m", "property": "dilute substitutional solute", "of": {"solute": "Cu"}, "method": {"name": "r²SCAN supercell, relaxed in a fixed cell and corrected for its strain", "program": "dft", "known_error": "In pure non-magnetic metals, plain r²SCAN missed 22 measured heats of solution by 0.13 eV on average and up to 0.5, 32 changes of volume by 0.6 Å³ and up to 3.8, with transition metals' the worst, and 18 bindings with a vacancy by 0.07 eV and up to 0.2, and all three heats at saturation were 0.3 to 0.7 eV too high; no compound was checked."}, "notes": ["One atom of Cu took the place of one of Al or Ta or N in a supercell of 72 atoms that repeats every 9.7 Å, and the atoms were relaxed in the fixed cell. Each of four unlike sites was calculated.", "No site between the atoms was calculated. Each relaxation kept its starting symmetry, so a lower form with less would have been missed. Zero-point motion and the entropy of vibrations are left out.", "An element's sites are numbered in the order in which the structure lists them.", "The values leave out spin–orbit coupling."], "structure": {"cell": {"a": 4.356}, "sites": [["Al", "1a", 0, 0, 0], ["Ta", "3c", 0, 0.5, 0.5], ["N", "1b", 0.5, 0.5, 0.5], ["N", "3d", 0.5, 0, 0]], "relaxed_in": "r²SCAN", "starting_structure": "an ordered model of a disordered alloy, made by putting other elements into a structure from the Materials Project or the Crystallography Open Database and relaxing it with the learned potential PET-OMat"}, "values": {"heat_of_solution_from_its_element_eV": null, "heat_of_solution_at_saturation_eV": null, "change_of_volume_Å3_per_solute_atom": null, "strongest_binding_with_a_neighbouring_vacancy_that_is_not_rare_at_that_chemical_potential_eV": null}, "ground_state": {"method": "r²SCAN", "program": "dft", "energy_above_hull_meV_per_atom": 570, "magnetic_order": "none"}, "notes_on_the_results": {"notes": ["With the Cu on Al, a check fails. The crystal itself has a lower form, into which the defect lets it relax. With the atom put back, the supercell of 72 atoms relaxes to 132 meV per atom under the crystal, or 9.53 eV in all. There N has moved furthest, by 0.67 Å, and to within 0.1 Å the space group is R-3. With a vacancy of Al at 4.36 Å, a check fails. The crystal itself has a lower form, into which the defect lets it relax. With the atom put back, the supercell of 72 atoms relaxes to 175 meV per atom under the crystal, or 12.58 eV in all. There N has moved furthest, by 0.64 Å, and to within 0.1 Å the space group is P1. The electrons or holes that it frees crowd the bands of so small a supercell, which can make its energy far too high. The crystal itself has a lower form, into which the defect lets it relax. With the atom put back, the supercell of 72 atoms relaxes to 132 meV per atom under the crystal, or 9.53 eV in all. There N has moved furthest, by 0.67 Å, and to within 0.1 Å the space group is R-3. So the numbers below are only as calculated, and none counts as a value.", "Its heat of solution on Al is −4.26 eV, counted from fcc Cu (space group Fm-3m), so dissolving it gives off heat. That is for the growth of the host that favours the solute most, with a chemical potential, counted from the element at 0 K, of −2.23 eV for Al, in equilibrium with N₂ gas at 1000 K and 1 bar and solid TaN from the Materials Project. It would be −1.11 eV on Ta, 1.40 eV on N2 and 5.71 eV on N1, in the growth that favours each. So those differences aren't site preferences. In a growth in which the host is poorest in Al, the Cu prefers the site of Al to that of Ta by 3.15 eV. In a growth in which the host is poorest in Ta, the Cu prefers the site of Al to that of Ta by 3.15 eV. In a growth in which the host is poorest in N, the Cu prefers the site of Al to that of Ta by 3.15 eV. None of the compounds of Cu that were calculated would form first in that growth, so the heat at saturation is the same. With little or no cost even then, it may dissolve far beyond the dilute limit, or form a compound that isn't listed. The host lies 570 meV per atom above its competing phases, which set the chemical potentials. Its own atoms' are on average that much higher, and one element's may be several times that, which would shift the heats.", "Relaxing moves the nearest atoms: 6 N by 0.56 Å outwards on average. By the cell's stress and the host's bulk modulus, each atom of Cu would swell the crystal by 4.3 Å³, or 41% of a mean atom's volume. For the fixed cell's strain, 0.02 eV has been taken off its energy there. The Cu has next to no moment.", "Its binding energy with a vacancy of Al at 4.36 Å is −3.66 eV, so they repel. There the Cu, which is on Al, moves 0.07 Å away from the empty site. With other neighbours it is −3.70 eV for N2 at 2.18 Å. Each is counted from the solute and the vacancy in cells of their own, with every cell corrected for its strain. A lone vacancy takes −3.86 eV on Al and −1.98 eV on N2, in the growth for which the heat of solution is given. A kind that takes over 0.3 eV more than the cheapest is rare, and its binding doesn't count.", "With the Cu on Ta, a check fails. The crystal itself has a lower form, into which the defect lets it relax. With the atom put back, the supercell of 72 atoms relaxes to 147 meV per atom under the crystal, or 10.62 eV in all. There N has moved furthest, by 0.61 Å, and to within 0.1 Å the space group is P-1. The electrons or holes that it frees crowd the bands of so small a supercell, which can make its energy far too high. With the Cu on N2, a check fails. The crystal itself has a lower form, into which the defect lets it relax. With the atom put back, the supercell of 72 atoms relaxes to 147 meV per atom under the crystal, or 10.62 eV in all. There N has moved furthest, by 0.61 Å, and to within 0.1 Å the space group is P-1. With the Cu on N1, a check fails. The crystal itself has a lower form, into which the defect lets it relax. With the atom put back, the supercell of 72 atoms relaxes to 132 meV per atom under the crystal, or 9.53 eV in all. There N has moved furthest, by 0.67 Å, and to within 0.1 Å the space group is R-3. The electrons or holes that it frees crowd the bands of so small a supercell, which can make its energy far too high. With a vacancy of N2 at 2.18 Å, a check fails. Of the 7 atoms over 4.9 Å away, it moves 1 by more than the 0.5 Å that is allowed. The largest such move is N's 0.52 Å, so the supercell may be too small for it, or the crystal unstable. The crystal itself has a lower form, into which the defect lets it relax. With the atom put back, the supercell of 72 atoms relaxes to 160 meV per atom under the crystal, or 11.51 eV in all. There N has moved furthest, by 0.77 Å, and to within 0.1 Å the space group is P1. The electrons or holes that it frees crowd the bands of so small a supercell, which can make its energy far too high. That bears on no value, but does on any figure above for that site or pair."]}, "run_times": {"this_property": ["Choice of a supercell: 2 s on 16 vCPUs (Intel Xeon).", "r²SCAN single point, 19 runs: from 23 s (71 atoms, 3×3×3 k-mesh, spin-polarised) to 5.2 min (71 atoms, 6×6×6 k-mesh) on 16 vCPUs, summing to 46 min.", "r²SCAN single point, 7 runs: from 4 s (8 atoms, 1,944 k-points) to 7 s (72 atoms, 6×6×6 k-mesh) on one H100 GPU, summing to 34 s.", "r²SCAN single point, 3 runs (72 atoms, 3×3×3 k-mesh, spin-polarised): 43 s to 3.8 min each on 4 vCPUs, summing to 5.8 min.", "r²SCAN relaxation in a fixed cell, 2 runs (72 atoms, 3×3×3 k-mesh): 97 s (13 steps) and 2.3 min (14 steps) on 4 vCPUs (Intel Xeon 6975P-C).", "r²SCAN relaxation in a fixed cell, 3 runs (72 atoms, 3×3×3 k-mesh): from 5 s (12 steps) to 7 s (18 steps) on one H100 GPU, summing to 18 s.", "r²SCAN relaxation in a fixed cell, 11 runs (3×3×3 k-mesh): from 35 s (71 atoms, 11 steps) to 5.1 min (71 atoms, 23 steps) on 16 vCPUs, summing to 25 min.", "Together these used 20 vCPU-hours and 52 s of an H100.", "Its runs, timed or not, include those on the perfect crystal, but not any shared ones behind its elements' energies and its competing phases."]}}